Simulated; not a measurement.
{"formula": "PrPdIn", "space_group": "P-62m", "property": "Bader charges", "method": {"name": "r²SCAN, with Bader's analysis of the density", "program": "our DFT code", "known_error": "In our tests on ten compounds of lanthanides with 4f in the core, our DFT code's charge on the lanthanide was 0.03 to 0.08 e higher than VASP's, and no other element's differed by more."}, "notes": ["Sites are numbered by element in the order of the structure's list, and are given only where an element's atoms differ by 0.05 e or more.", "A Bader charge is not an oxidation state: in a salt it's usually smaller, and in an alloy it also counts how the atoms share the space.", "Our own script averages the atoms' charges, and gives any maximum of the density on a bond between two like atoms of a non-metal or metalloid to those atoms.", "Electrons between the atoms, as in an electride, count as an atom's unless the density has a maximum there.", "The remaining notes are on the crystal's structure and ground state.", "Pr is calculated as trivalent, with its 4f electrons held in the core, so their moment and levels are left out. Its PAW file is pslibrary's, regenerated with an added f projector that was set by agreement with VASP."], "caution": "The crystal's structure or ground state is in some doubt; see the notes after the results.", "structure": {"cell": {"a": 7.754, "c": 4.077}, "sites": [["Pr", "3f", 0.4136, 0, 0], ["Pd", "1a", 0, 0, 0], ["Pd", "2d", "1/3", "2/3", 0.5], ["In", "3g", 0.7516, 0, 0.5]], "relaxed_in": "r²SCAN", "starting_structure": "a calculated one from the Materials Project"}, "values": {"mean_charges_e": {"Pr": 1.47, "Pd": -1.26, "In": -0.2}, "charges_of_unlike_sites_e": {"Pd1": -1.1, "Pd2": -1.35}, "mean_basin_volumes_Å3": {"Pr": 21.5, "Pd": 25.0, "In": 24.3}}, "ground_state": {"method": "r²SCAN", "program": "our DFT code", "energy_above_hull_meV_per_atom": 0, "magnetic_order_without_4f_moments": "none"}, "notes_on_the_results": {"notes": ["The remaining notes are on the crystal's structure and ground state.", "Learned potentials relaxed some other structures of this formula and put them higher, and DFT didn't calculate them, so one may still be lower."]}, "run_times": {"this_property": ["Our DFT code, r²SCAN single point with Bader charges (9 atoms, 588 k-points): 49 s on 4 vCPUs (AMD EPYC)."]}}